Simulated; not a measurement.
{"formula": "Cs2HgSnCl6", "space_group": "Fm-3m", "property": "band gap", "method": {"name": "HSE06, without phonons or spin–orbit coupling, but for the values that name the coupling", "program": "dft", "known_error": "In our tests on 31 oxides and halides of Zn, Cd, Ga, In, Ge, Sn or Sb, HSE06's gap was nearly always narrower than the measured one, by 0.55 eV on average."}, "notes": ["HSE06's band edges were sought on its k-mesh, at points where the ground state's bands lie at or near their edges, and where its own levels pointed to a narrower gap. So a place that symmetry doesn't fix is usually taken from those bands, and is only rough.", "The change that spin–orbit coupling makes to the gap is from HSE06 made self-consistent with it.", "Coordinates of k are in the reciprocal axes of the conventional cell."], "values": {"band_gap_eV": 1.18, "gap_type": "indirect", "valence_top_at": "X", "conduction_bottom_at": "L", "least_direct_gap_eV": 2.1, "least_direct_gap_at": "near k = (0.81, 0.33, 0.33)", "band_gap_with_spin_orbit_eV": 1.16, "least_direct_gap_with_spin_orbit_eV": 2.09}, "structure": {"cell": {"a": 10.781}, "sites": [["Cs", "8c", 0.25, 0.25, 0.25], ["Hg", "4a", 0, 0, 0], ["Sn", "4b", 0.5, 0.5, 0.5], ["Cl", "24e", 0.2466, 0, 0]], "relaxed_in": "r²SCAN+rVV10", "starting_structure": "a calculated one from the Alexandria database"}, "ground_state": {"method": "r²SCAN+rVV10", "program": "dft", "energy_above_hull_meV_per_atom": 88, "band_gap_eV": 0.69, "band_gap_with_spin_orbit_eV": 0.67, "magnetic_order": "none"}, "run_times": {"this_property": ["HSE06 single point with band energies, 2 runs (10 atoms): 9 s (16 k-points, bands at 2 k-points) and 21 s (4×4×4 k-mesh, bands at 1 k-point) on 16 vCPUs (Intel Xeon).", "HSE06+SOC single point with band energies (10 atoms, 16 k-points, bands at 2 k-points): 1.7 min on 16 vCPUs (Intel Xeon).", "Together these used 35 vCPU-minutes."]}}